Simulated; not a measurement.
{"formula": "Sr6Rh5O15", "space_group": "R32", "property": "relaxed structure and formation energy", "method": {"name": "r²SCAN", "program": "dft", "known_error": "On oxides and halides in our tests, it missed measured formation enthalpies by 0.07 eV per atom and volumes by 1% on average. Its competing phases and elements may have used any of our builds. Put on one zero, their energies agreed within 0.13 meV per atom in nine of ten, but about one magnetic run in fifty ended in another state."}, "notes": ["A learned potential took the relaxation's first steps, and DFT finished it. No distortion of lower symmetry was looked for, except any that an order of spins or orbitals brings, so the crystal may be unstable against one.", "The hull is built from a list of measured and predicted phases of these elements, in the same method. Most of those were relaxed by a learned potential and then loosely by DFT, which in a few left the potential's cell as it was.", "In our tests the cohesive energies of 22 transition metals missed by 0.4 eV per atom on average, and a compound carries its elements' errors in proportion.", "A label such as Sr1 counts that element's sites, in the structure's order.", "The formation energy is relative to fcc Sr (ferromagnetic in r²SCAN, unlike the real metal; the moments lower that metal by about 8 meV per Sr atom), fcc Rh and O₂ molecules.", "Our list of phases has no other structure of this formula, so none was compared.", "Its gap is called direct or indirect in the zone of the magnetic cell, which is twice as large as the crystal's primitive cell and folds its bands.", "The calculation leaves out spin–orbit coupling, which is strong on Rh, and can change or remove the moments, and with them the order and any gap.", "r²SCAN can choose the wrong magnetic order, or give one to a crystal that really has none."], "caution": "Some of these results are doubtful; see the notes after them.", "values": {"formation_energy_eV_per_atom": -1.993, "energy_above_hull_meV_per_atom": 0, "cohesive_energy_eV_per_atom": 5.09, "band_gap_eV": 0.3, "gap_is_direct": true, "least_direct_gap_eV": 0.3, "density_g_per_cm3": 6.03, "volume_Å3_per_atom": 13.55, "magnetic_order": "antiferromagnetic", "kind_of_order_is_decided_in_this_method": true, "net_moment_μB_per_formula_unit": 0.0, "dimensions_of_bonding": 3, "is_polar": false, "nearest_neighbours_Å": {"Rh–O": 1.99, "Sr–O": 2.46}, "neighbours": {"Sr1 and Sr2": "8 O at 2.46 to 2.91 Å [2 more O at 3.36 to 3.40 Å]", "Rh1": "6 O at 2.05 Å", "Rh2": "6 O (3 at 1.99 and 3 at 2.07 Å) and 1 Rh at 2.54 Å [RhO₆ octahedron, angles 81 to 102°]", "Rh3": "6 O at 2.03 Å and 2 Rh at 2.54 Å [RhO₆ octahedron, angles 85 to 97°]", "O1 and O2": "2 Rh at 2.03 to 2.07 Å (77° apart) and 4 Sr at 2.52 to 2.91 Å", "O3": "2 Rh at 1.99 and 2.05 Å (85° apart) and 2 Sr at 2.46 and 2.57 Å"}, "shortest_distances_of_other_pairs_Å": {"Sr–Rh": 3.25, "Sr–Sr": 3.66}, "lowest_mixture_of_other_formulas": [{"formula": "Sr2RhO4", "space_group": "I4_1/acd", "share_of_atoms": 0.673, "formation_energy_eV_per_atom": -2.217, "structure_is_from": "the Materials Project"}, {"formula": "SrRh2O4", "space_group": "Pnma", "share_of_atoms": 0.229, "formation_energy_eV_per_atom": -1.602, "structure_is_by_analogy": true}, {"formula": "Sr3Rh16O32", "space_group": "P-1", "share_of_atoms": 0.098, "formation_energy_eV_per_atom": -1.254, "structure_is_from": "the Materials Project"}], "energy_above_that_mixture_meV_per_atom": -12}, "structure": {"cell": {"a": 9.666, "c": 13.062}, "sites": [["Sr", "9d", 0.6443, 0, 0], ["Sr", "9e", 0.3187, 0, 0.5], ["Rh", "3a", 0, 0, 0], ["Rh", "6c", 0, 0, 0.2083], ["Rh", "6c", 0, 0, 0.4029], ["O", "9e", 0.8361, 0, 0.5], ["O", "18f", 0.0177, 0.1744, 0.6917], ["O", "18f", 0.043, 0.872, 0.1073]], "relaxed_in": "r²SCAN", "before_relaxation": {"source": "a calculated one from the Materials Project", "space_group": "R32", "cell": {"a": 9.69, "c": 13.01}, "sites": [["Sr", "9d", 0.6454, 0, 0], ["Sr", "9e", 0.3199, 0, 0.5], ["Rh", "3a", 0, 0, 0], ["Rh", "6c", 0, 0, 0.2096], ["Rh", "6c", 0, 0, 0.4045], ["O", "9e", 0.8346, 0, 0.5], ["O", "18f", 0.0174, 0.1745, 0.6898], ["O", "18f", 0.0437, 0.8726, 0.1086]]}}, "notes_on_the_results": {"notes": ["Through its 8 O, Sr1 shares faces with 4 Sr and 2 Rh, edges with 3 Rh, and corners with 8 Sr and 4 Rh. Through its 8 O, Sr2 shares faces with 4 Sr and 2 Rh, edges with 2 Sr and 2 Rh, and corners with 4 Sr and 6 Rh. Through its 6 O, Rh1 shares faces with 2 Rh, edges with 3 Sr, and corners with 6 Sr. Through its 6 O, Rh2 shares faces with 2 Rh, edges with 6 Sr, and corners with 6 Sr. Through its 6 O, Rh3 shares faces with 6 Sr and 2 Rh, and corners with 6 Sr.", "The relaxed crystal is itself among the listed phases, one from the Materials Project, and the Materials Project or the COD lists a sample in its space group.", "In its magnetic order, a distortion shifts atoms by up to 0.04 Å, which is averaged out in the structure that is given. Before that averaging, Rh1 has 6 O (2 at 2.01, 2 at 2.06 and 2 at 2.07 Å).", "Without a U, the gap in r²SCAN of a compound with moments on an open d shell can be several times too narrow."]}, "run_times": {"relaxation_and_ground_state": ["The learned potential PET-MAD, first guess at the structure, which DFT may not use (26 atoms): 13 s on 4 vCPUs (AMD EPYC).", "r²SCAN single point, 2 runs (26 atoms, spin-polarised): 51 s (54 k-points, light settings) and 55 s (32 k-points) on 4 vCPUs (AMD EPYC).", "r²SCAN single point, 13 runs (spin-polarised): from 23 s (26 atoms, 108 k-points, light settings) to 3.8 min (52 atoms, 50 k-points, light settings) on 16 vCPUs (AMD EPYC), summing to 11 min.", "r²SCAN relaxation (26 atoms, 108 k-points, spin-polarised, 9 steps): 4.1 min on 16 vCPUs (AMD EPYC).", "r²SCAN single point (26 atoms, 108 k-points, light settings): 23 s on 4 vCPUs (AMD EPYC).", "r²SCAN single point, 10 runs (spin-polarised): from 15 s (26 atoms, 54 k-points, light settings) to 4.0 min (52 atoms, 64 k-points, light settings) on 16 vCPUs (AMD EPYC), summing to 12 min.", "r²SCAN relaxation, 3 runs (spin-polarised): from 75 s (52 atoms, 30 k-points, 7 steps) to 3.4 min (26 atoms, 48 k-points, 19 steps) on 16 vCPUs (AMD EPYC), summing to 6.6 min.", "r²SCAN single point with band energies, 2 runs (52 atoms, 64 k-points, spin-polarised): 1.9 min (bands at 22 k-points) and 3.4 min (bands at 78 k-points) on 16 vCPUs (AMD EPYC).", "Together these used 11 vCPU-hours."]}}